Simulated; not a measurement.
{"property": "core-level binding energies and their shifts (XPS)", "surface": "bare β-Si₃N₄(0001)", "species": "MeOH (methanol), after a reaction on the surface. It is split into CH3O (bonded to the surface's Si) and H (bonded to the surface's N). Within the adsorbate 1 O–H bond opened.", "structure_from": "r²SCAN+rVV10 in our DFT code relaxed it, after a search with a learned potential. That search was for the whole adsorbate and met this product on the way, so other products may lie lower, and the barrier to it wasn't calculated. In that functional it lies at -3.98 eV from the clean slab and the free adsorbate.", "series": ["Core levels of the products of the adsorption of water and the alcohols, ROH, on bare β-Si₃N₄(0001), changing the group R", "Core levels of the products of the adsorption of MeOH on β-Si₃N₄(0001), changing how the surface is ended"], "slab": "The slab was cut from the bulk crystal, with five atomic planes. Its lowest layers are held at the bulk's places, and their cut bonds are capped with H. Its top was annealed with the learned potential PET-MAD-S 1.6, and r²SCAN+rVV10 then chose among several forms. Here its cell has 45 Si, 60 N, 22 H, C and O in all, on 1.50 nm², which makes 0.67 of the added species per nm². This is the cleaved face, whose threefold Si and twofold N atoms have states in the gap. The crystal's own narrow channels run straight through the slab, to its held back. The clean face is metastable, as a rearranged form of a slab of 123 atoms lies about 1.5 eV lower in r²SCAN+rVV10.", "definition": "A binding energy is the energy that takes one electron out of that atom's core shell, with the other electrons relaxed and the nuclei held, as in the main line of an X-ray photoelectron spectrum (XPS). It counts from the clean face's vacuum level, with the substrate's own lines held where they are on the clean face, as spectra are aligned in practice. A measured spectrum counts from the sample's Fermi level, and so lies several eV lower, so it's the distances between the lines here, the substrate's included, that compare with one. A shift is this line less the other, so that a positive one is a higher binding energy. Its initial-state part is the change in the depth of the shell's Kohn–Sham level without a hole, and its final-state part is the rest, which is negative where the hole is better screened. Satellites, multiplets and vibrations are left out.", "method": "Plane-wave PAW DFT in VASP 6.6.1, in r²SCAN, HSE06 and PBEsol, all on that one structure, with a cutoff of 450 eV, real-space projectors, Gaussian smearing of 0.05 eV, the Γ point, and the Coulomb kernel cut off across the vacuum. The PAW files are Si_GW, N_GW, H, C and O. Each energy is the difference of two self-consistent total energies, with and without the hole (ΔSCF). The hole is spherical and has no spin, and the rest of the core is frozen. The runs have no spin. The electron leaves the slab. Our own classical correction turns the thin slab, with a hole in every cell, into a thick solid with one hole. It treats the hole as a charge in a layered dielectric (after Komsa and Pasquarello, Phys. Rev. Lett. 110, 095505, 2013), whose permittivity is the slab's own answer to a field in r²SCAN. With a hole the bands' fillings are held, with few or no empty bands, so VASP's warnings of too few bands and of their order are expected. The energy is minimised until a step gains under 3 meV, or for at most 16 steps (twice, if those still gain over 30), in PBEsol from the ground state's orbitals, and then in each other functional from the last one's. That aims at the state which grows out of the ground state, though where the hole pulls an empty level down, electrons can drift into it. Charges are Bader's, from critic2, and count the hole's own. They're only a rough guide to a shift, since a hole makes its atom's basin swell, and the border between two atoms of one element moves easily. So a species' gain of Bader electrons overstates what the hole draws from the slab, most of all where its atom is bonded to the surface. A bond here is a distance within about 0.4 Å of the sum of two covalent radii.", "scale": "The calculation gives only differences, so each functional is made to match one measured line of each element, which no shift depends on: O 1s at 539.9 eV in H2O gas (as given by Ozaki et al., 2016); C 1s at 290.84 eV in CH4 gas (as given by Wang and Chong, 2025); Si 2p3/2 at 107.1 eV in SiH4 gas (our estimate from the 107.3 eV that Ozaki et al., 2016 give for Si 2p, which we take for the doublet's centre); N 1s at 405.52 eV in NH3 gas (as given by Jana and Herbert, 2023).", "known_errors": "Our lab check was on OH, water and small molecules on oxides, half of them on TiO₂. r²SCAN missed 14 measured shifts between two lines of one element in one sample by 0.30 eV on average, or 11% of their mean size (HSE06 by 0.31 eV and PBEsol by 0.29 eV), and by 1.1 at most, and had the right sign in 14 of the 14 of 0.2 eV or more. It missed 4 distances between lines of unlike elements by 0.34 eV on average, or 0.16% (HSE06 by 0.26 eV and PBEsol by 0.53 eV), and by 0.5 at most. That met our own marks. It had no case like this one, with such a species on this sort of substrate, so these values' errors may be larger. On the molecules by which we chose the PAW files, r²SCAN's shifts differed on average from those of all-electron PySCF, whose whole core relaxes, by 0.03 eV for O (2%; 8 molecules; 0.05 eV in the final-state part alone), 0.05 eV for C (1%; 10 molecules; 0.03 eV in the final-state part alone), 0.18 eV for Si (7%; 6 molecules; 0.11 eV in the final-state part alone) and 0.04 eV for N (1%; 8 molecules; 0.02 eV in the final-state part alone). In tests on a few insulators and semiconductors, a line moved by 0.03 eV on average and 0.16 at most with the holes twice as far apart, at the same coverage (21 holes, in PBEsol); by 0.03 eV on average and 0.10 at most with a thicker slab (9 holes, in PBEsol); by 0.01 eV on average and 0.08 at most with a finer k-mesh (15 holes, in PBEsol); by 0.03 eV on average and 0.13 at most with a cutoff of 600 eV and exact projectors (9 holes, in r²SCAN). Between our thin slabs of one compound, the distance of the substrate's own lines from each other varies by up to about 0.4 eV (0.7 in SrTiO₃). No shift of a surface species from a free molecule was checked against measurements, and such a one also has the error of the face's vacuum level. The lines are for this coverage, and include the field of the species in the other cells. In three PBEsol tests outside metals, a quarter of the coverage moved a line by 0.14 to 0.37 eV, or 14 to 27% of the species' change to the vacuum level. A line also depends on its structure: bonds 0.02 Å shorter moved one molecule's Hf 4f by 0.22 eV.", "substrate": {"about": "Its own lines are of a hole on one atom near the clean slab's middle, which is only 3 Å under its outermost atoms, moved by their initial-state shifts to the mean of that element's atoms there.", "binding_energy_eV": {"Si 2p3/2": {"r²SCAN": 106.81, "HSE06": 106.81, "PBEsol": 106.73}, "N 1s": {"r²SCAN": 402.64, "HSE06": 402.66, "PBEsol": 402.81}}, "standard_deviation_of_those_atoms'_levels_in_r²SCAN_eV": {"Si": 0.15, "N": 0.25}, "electronic_permittivity_in_the_slab's_middle_in_r²SCAN": 4.3, "change_of_the_vacuum_level_from_the_clean_face's_in_r²SCAN_eV": -0.27}, "lines": [{"line": "O 1s", "atom": "O1", "which_is": "O in CH3O, bonded to C, and to Si of the surface", "atoms_like_it_with_itself": 1, "bond_lengths_ang": {"C": [1.42], "surface Si": [1.6]}, "height_over_the_clean_face's_outermost_heavy_atom_ang": 1.2, "binding_energy_eV": {"r²SCAN": 537.31, "HSE06": 537.25, "PBEsol": 537.44}, "shifts": [{"from": "free MeOH's O bonded to H and C", "eV": {"r²SCAN": -1.79, "HSE06": -1.85, "PBEsol": -1.74}, "initial-state_part_in_r²SCAN_eV": 0.41, "final-state_part_in_r²SCAN_eV": -2.2}], "in_r²SCAN": {"bader_charge_without_and_with_the_hole_e": [-1.41, -0.79], "species'_gain_of_bader_electrons_with_the_hole": 0.19, "correction_for_the_hole's_images_already_included_eV": 2.07}}, {"line": "C 1s", "atom": "C2", "which_is": "C in CH3O, bonded to 3 H and O", "atoms_like_it_with_itself": 1, "bond_lengths_ang": {"H": [1.09, 1.09, 1.09], "O": [1.42]}, "height_over_the_clean_face's_outermost_heavy_atom_ang": 2.0, "binding_energy_eV": {"r²SCAN": 291.38, "HSE06": 291.37, "PBEsol": 291.34}, "shifts": [{"from": "free MeOH's C bonded to 3 H and O", "eV": {"r²SCAN": -1.12, "HSE06": -1.15, "PBEsol": -1.14}, "initial-state_part_in_r²SCAN_eV": 0.3, "final-state_part_in_r²SCAN_eV": -1.42}], "in_r²SCAN": {"bader_charge_without_and_with_the_hole_e": [0.44, -0.53], "species'_gain_of_bader_electrons_with_the_hole": 0.14, "correction_for_the_hole's_images_already_included_eV": 2.2}}, {"line": "Si 2p3/2", "atom": "Si3", "which_is": "surface Si bonded to 3 N, and to O of the species", "atoms_like_it_with_itself": 1, "bond_lengths_ang": {"N": [1.71, 1.74, 1.8], "species O": [1.6]}, "height_over_the_clean_face's_outermost_heavy_atom_ang": -0.1, "binding_energy_eV": {"r²SCAN": 107.3, "HSE06": 107.32, "PBEsol": 107.19}, "shifts": [{"from": "the substrate's own line", "eV": {"r²SCAN": 0.49, "HSE06": 0.51, "PBEsol": 0.46}, "initial-state_part_in_r²SCAN_eV": 0.18, "final-state_part_in_r²SCAN_eV": 0.31}], "in_r²SCAN": {"bader_charge_without_and_with_the_hole_e": [3.12, 3.14], "correction_for_the_hole's_images_already_included_eV": 1.89}}, {"line": "N 1s", "atom": "N4", "which_is": "surface N bonded to H and 2 Si", "atoms_like_it_with_itself": 1, "bond_lengths_ang": {"H": [1.01], "Si": [1.71, 1.71]}, "height_over_the_clean_face's_outermost_heavy_atom_ang": -0.3, "binding_energy_eV": {"r²SCAN": 403.42, "HSE06": 403.42, "PBEsol": 403.52}, "shifts": [{"from": "the substrate's own line", "eV": {"r²SCAN": 0.78, "HSE06": 0.76, "PBEsol": 0.71}, "initial-state_part_in_r²SCAN_eV": 0.19, "final-state_part_in_r²SCAN_eV": 0.59}], "in_r²SCAN": {"bader_charge_without_and_with_the_hole_e": [-1.97, -1.56], "correction_for_the_hole's_images_already_included_eV": 1.85}}], "agreement_of_the_functionals": {"shifts_whose_sign_they_agree_on": 4, "shifts_whose_sign_they_disagree_on": 0, "their_mean_span": "0.06 eV, or 6% of the shifts' mean size"}, "clean_face's_top_atoms'_binding_energies_in_r²SCAN_eV": ["N bonded to 3 Si, 0.0 Å deep: 404.16", "Si bonded to 3 N, 0.5 Å deep: 107.24", "N bonded to 2 Si, 0.2 Å deep: 401.74", "Si bonded to 4 N, 1.6 Å deep: 106.64", "N bonded to 3 Si, 1.7 Å deep: 402.12", "N bonded to 3 Si, 1.7 Å deep: 402.98"], "structure": {"about": "In Å, with z along the outward normal. The atoms with lines are numbered, and the rest of the species and the slab's nearest atoms follow.", "cell_ang": [[13.158, 0.0, 0.0], [-6.579, 11.395, 0.0], [0.0, 0.0, 21.0]], "atoms": ["O1 0.00 0.00 0.00", "C2 1.14 -0.29 0.79", "Si3 -0.26 0.76 -1.38", "N4 -1.94 0.99 -1.51", "H 1.68 0.63 1.04", "H 0.78 -0.76 1.71", "H 1.81 -0.96 0.26", "H -2.41 1.38 -0.70", "Si -2.91 1.02 -2.92", "N 0.22 0.01 -2.88", "N 0.47 2.41 -1.25", "N 0.54 -2.47 -1.48", "N -3.92 2.41 -2.88", "N 2.92 1.02 -1.47", "N -3.98 -0.37 -2.95", "N -1.96 0.96 -4.38", "Si 2.12 2.38 -1.70", "Si -0.23 0.79 -4.36", "Si 0.94 -1.59 -2.85", "Si -0.32 3.85 -1.73", "N -1.49 3.72 -2.95", "N 2.66 -1.39 -2.90", "N 0.47 2.39 -4.37", "Si -4.45 -1.43 -1.71", "Si -3.21 3.99 -2.86"]}, "run_times": ["the ground state of a slab in VASP, in PBEsol and then r²SCAN and then HSE06, with its answer to a field (129 atoms): 1,068 s on 16 vCPUs (AMD EPYC).", "a core hole of a slab in VASP, in PBEsol and then r²SCAN and then HSE06, 4 runs (129 atoms): 706 to 866 s each on 16 vCPUs (AMD EPYC, Intel Xeon)."]}